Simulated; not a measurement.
{"material": "amorphous Sn₈₀Si₁₂Zn₈ oxide", "nominal_atomic_percent": {"O": 65.75, "Si": 4.11, "Sn": 27.4, "Zn": 2.74}, "how_its_cells_were_made": "The learned potential PET-MAD-S 1.6 cooled 6 melts of about 99 atoms (starting temperature 3200 to 3600 K) at 70 to 79 K/ps, with its pressure corrected to DFT's, to 45% of their starting temperature, and then to 300 K in a few ps. VASP, in r²SCAN+rVV10 without spin, then relaxed each glass's atoms and volume at 0 K. Springs kept the hot anions from pairing. So fast a quench leaves more disorder than a real glass has, and the composition may really crystallise or unmix.", "cell": "Number 2 of 6. One cell's values scatter about the glass's.", "atoms_in_the_cell": {"O": 65, "Si": 4, "Sn": 27, "Zn": 3}, "structure": {"method": "A learned potential's quench, last relaxed in r²SCAN+rVV10 by our DFT code.", "cubic_cell_side_angstrom": 10.693, "positions_angstrom": {"O": [[6.22, 0.41, 2.4], [9.68, 10.58, 9.14], [4.77, 1.09, 4.87], [7.69, 7.36, 9.93], [7.95, 5.67, 7.8], [8.77, 10.48, 3.25], [7.33, 2.65, 1.23], [10.52, 8.11, 8.85], [3.48, 6.65, 5.45], [4.13, 1.03, 7.89], [4.87, 2.66, 2.25], [4.97, 3.49, 7.56], [2.81, 7.9, 8.39], [4.2, 3.27, 10.03], [1.42, 2.12, 2.77], [6.57, 3.99, 9.34], [1.99, 1.59, 0.3], [1.95, 10.07, 4.7], [2.13, 10.06, 10.19], [2.41, 4.57, 4.07], [8.31, 4.82, 4.54], [7.64, 8.82, 7.64], [2.83, 4.58, 1.56], [10.32, 1.44, 4.55], [4.87, 3.93, 5.0], [7.78, 0.95, 6.01], [7.49, 2.43, 4.06], [6.42, 7.89, 1.47], [0.05, 5.79, 2.89], [0.5, 4.1, 0.56], [4.26, 6.36, 2.92], [2.24, 1.91, 5.52], [7.6, 3.47, 6.83], [1.01, 6.35, 5.63], [2.65, 5.25, 9.34], [3.39, 0.11, 2.06], [9.05, 7.35, 6.0], [2.37, 7.94, 2.77], [5.42, 6.71, 8.22], [5.31, 9.3, 8.7], [9.67, 3.13, 2.5], [0.08, 5.55, 8.27], [6.18, 6.74, 5.47], [0.85, 10.24, 1.78], [1.31, 2.69, 8.88], [4.15, 8.54, 0.47], [5.43, 1.04, 0.11], [9.86, 9.97, 6.26], [1.59, 0.01, 7.74], [10.56, 8.14, 3.99], [6.94, 9.33, 5.04], [8.13, 7.32, 3.31], [4.87, 6.04, 0.03], [10.37, 4.12, 5.63], [2.45, 4.37, 6.68], [7.27, 1.26, 8.7], [4.84, 8.8, 3.65], [8.47, 5.07, 1.13], [9.14, 3.56, 9.08], [1.51, 7.05, 0.48], [9.73, 8.25, 0.95], [6.24, 5.13, 2.88], [10.29, 1.95, 7.08], [4.13, 9.17, 6.34], [10.02, 1.44, 0.5]], "Si": [[7.82, 4.15, 8.31], [2.22, 0.12, 0.98], [5.95, 1.74, 1.46], [2.35, 5.49, 5.47]], "Sn": [[3.12, 8.45, 4.65], [0.65, 0.79, 9.44], [8.23, 7.09, 1.19], [4.33, 4.35, 3.11], [8.93, 9.02, 4.69], [0.78, 0.52, 5.96], [3.35, 9.79, 8.25], [8.43, 0.05, 7.67], [4.69, 4.98, 8.99], [9.94, 6.07, 4.75], [5.84, 8.21, 6.81], [8.94, 2.62, 5.54], [1.34, 6.87, 9.12], [10.27, 1.04, 2.55], [0.59, 3.83, 7.4], [0.99, 4.06, 2.6], [0.54, 8.07, 2.12], [4.0, 2.46, 6.19], [8.96, 7.3, 8.09], [6.65, 0.56, 4.36], [7.8, 3.97, 2.79], [5.71, 7.81, 10.04], [6.09, 7.19, 3.48], [5.51, 1.98, 9.05], [2.3, 3.55, 10.48], [9.31, 3.31, 0.33], [3.36, 6.82, 1.22]], "Zn": [[4.97, 9.66, 1.86], [6.56, 4.82, 5.71], [2.93, 0.99, 3.77]]}}, "density": {"method": "The volume that VASP's r²SCAN+rVV10 gave after the learned potential's quench.", "known_error": "It was 4% from the measured density (root mean square) in 45 oxide glasses and dense films.", "g_per_cm3": 6.19}, "thermal_conductivity": {"method": "Calculated by the harmonic theory of Allen and Feldman, in r²SCAN+rVV10 without spin, by our plane-wave PAW DFT code. That relaxed the cell's atoms again at its volume, to 0.003 eV/Å, and found its force constants by perturbation theory, at 500 eV and Γ. They were interpolated to 4×4×4 wavevectors, with the long-ranged forces of the Born charges. A mode's diffusivity sums its couplings to the others by the heat flux, and we gave that sum's delta function a Gaussian's standard deviation of 1.1 meV, which is four spacings of the lower half of the modes. The modes have Bose–Einstein statistics, and the structure is frozen at every temperature. Anharmonicity, the long free paths of sound waves, any electrons' heat and a film's interfaces are left out.", "known_error": "It usually reads low, and it failed its check on films. For about 55 bulk oxide glasses at room temperature, it gave a median 0.8 of the measured value, and 0.65 to 1.1 for eight in ten. About a quarter of those were measured as diffusivities, which we multiplied by our own heat capacities. For 19 oxide and nitride films the median was 0.8 too, but that range was 0.5 to 1.6, and it predicted the changes between one laboratory's films no better than assuming none. In–Zn and In–Ga–Zn oxides read 0.45 to 0.75, and no oxide of Hf or Zr could be checked. Other temperatures are nearly unchecked, and the cold values can be much lower still, as Si₃N₄'s was at 100 K.", "at_300_k_w_per_m_k": 0.773, "along_x_y_and_z_at_300_k_w_per_m_k": [0.803, 0.741, 0.774], "by_temperature_w_per_m_k": {"100 K": 0.427, "150 K": 0.567, "200 K": 0.662, "250 K": 0.727, "300 K": 0.773, "400 K": 0.829, "500 K": 0.859, "600 K": 0.878}}, "dielectric_response": {"method": "Perturbation theory in r²SCAN+rVV10 by our DFT code, on a shifted 2×2×2 mesh, with the ions' part from the harmonic modes at Γ. One soft mode can dominate that part in a cell.", "known_error": "These weren't themselves checked against measurements. In 356 oxide cells both constants were a median 2% above those of a method in VASP, whose static constant erred by about 25% against measured oxides. That one was 1.6 to 1.8 times too high for five of nine films with much La or Zr, and only 0.4 to 0.6 of the four highest measured constants, those of Nb₂O₅, SrTa₂O₆, LaLuO₃ and a bismuth borate.", "electronic_dielectric_constant": 4.12, "static_dielectric_constant": 16.5, "mean_born_charges_e": {"O": -2.03, "Si": 3.41, "Sn": 4.12, "Zn": 2.35}}, "run_times": ["r²SCAN+rVV10 relaxation, perturbation theory with a field and Allen–Feldman sums in our DFT code (99 atoms): 936 s on 16 vCPUs (AMD EPYC)."]}